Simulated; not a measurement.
{"series": "A free film of polar orthorhombic (Pca2₁) Hf0.5Zr0.5O2 with (010) faces, 6 layers of cations thick, at its crystal's own lattice, with n × (NH3 taken up) on each face of the cell", "what_changes": "the number n", "about": "These values are gathered from the members' own records, and the series may have further members that aren't given here. A pair of members is compared in the methods that have both. The methods disagree on it if two put it in opposite orders, each by more than any stated margin, and it's otherwise too close to tell if one is within that margin. Signs are counted likewise. A percentage is null where the mean size is within the margin. Agreement between methods doesn't show that they're right.", "quantities": [{"quantity": "the mean surface energy of its two faces, against free NH3 at 0 K, in J/m²", "methods_and_checks": ["Single points, in VASP unless another code is named, on r²SCAN+rVV10 structures that the learned potential PET-MAD searched, at 0 K with static nuclei. One-shot HSE06 is HSE06's energy and levels on r²SCAN+rVV10's orbitals, without self-consistency. r²SCAN+rVV10's adsorption energies of water, with no vibrations, against 10 heats measured on oxides' powders: 39% off on average (our mark is 25%), and 10 are too large in size; the changes between them are 59% off (mark 50%), and 26 of 33 go the right way. This missed our marks. r²SCAN+rVV10's adsorption energies of water and ammonia, with no vibrations, against 6 from thermal desorption off single faces of TiO2 and MgO: 24% off on average (our mark is 25%), and 5 are too large in size; the changes between them are 40% off (mark 50%), and 6 of 6 go the right way. This met our marks. r²SCAN+rVV10's surface energies with water, against 7 measured on powders: 62% off on average (our mark is 25%), and 0 are too large in size; the changes between them are 92% off (mark 50%), and 13 of 17 go the right way. This missed our marks. A search with twice the effort, from another seed, found a lower form, by over 0.02 J/m², in 3 of 34 films with an ending or moved ions that keep their phase. The largest gain was 0.09 J/m², or 8% of their mean surface energy. The records give the forms so found, but a film with no such start may have missed as much."], "members": [{"member": "n = 1", "note": "The bare film that its change counts from is only metastable, 0.40 J/m² over one that has left the phase, in r²SCAN+rVV10.", "r²SCAN+rVV10": 1.177, "r²SCAN": 1.042, "PBEsol": 0.884, "LDA": 0.88, "one-shot HSE06": 1.008, "HSE06": 1.003}, {"member": "n = 2", "note": "The first empty level of the film lies so near the vacuum's that it may be a state of the vacuum. The bare film that its change counts from is only metastable, 0.40 J/m² over one that has left the phase, in r²SCAN+rVV10.", "r²SCAN+rVV10": 0.489, "r²SCAN": 0.487, "PBEsol": 0.323, "LDA": 0.03, "one-shot HSE06": 0.598, "HSE06": 0.591}], "agreement": {"margin": 0.02, "all methods": {"on_each_member's_sign": {"agree": 2, "disagree": 0}, "on_each_pair's_order": {"agree": 1, "disagree": 0}}, "r²SCAN against r²SCAN+rVV10": {"on_each_member's_sign": {"agree": 2, "disagree": 0}, "on_each_pair's_order": {"agree": 1, "disagree": 0}, "mean_difference": -0.0685, "mean_absolute_difference_as_percent_of_the_mean_size": 8.2, "mean_absolute_difference_in_changes_between_members_as_percent_of_their_mean_size": 19.3}, "PBEsol against r²SCAN+rVV10": {"on_each_member's_sign": {"agree": 2, "disagree": 0}, "on_each_pair's_order": {"agree": 1, "disagree": 0}, "mean_difference": -0.23, "mean_absolute_difference_as_percent_of_the_mean_size": 27.6, "mean_absolute_difference_in_changes_between_members_as_percent_of_their_mean_size": 18.5}, "LDA against r²SCAN+rVV10": {"on_each_member's_sign": {"agree": 2, "disagree": 0}, "on_each_pair's_order": {"agree": 1, "disagree": 0}, "mean_difference": -0.378, "mean_absolute_difference_as_percent_of_the_mean_size": 45.4, "mean_absolute_difference_in_changes_between_members_as_percent_of_their_mean_size": 23.5}, "one-shot HSE06 against r²SCAN+rVV10": {"on_each_member's_sign": {"agree": 2, "disagree": 0}, "on_each_pair's_order": {"agree": 1, "disagree": 0}, "mean_difference": -0.03, "mean_absolute_difference_as_percent_of_the_mean_size": 16.7, "mean_absolute_difference_in_changes_between_members_as_percent_of_their_mean_size": 40.4}, "HSE06 against r²SCAN+rVV10": {"on_each_member's_sign": {"agree": 2, "disagree": 0}, "on_each_pair's_order": {"agree": 1, "disagree": 0}, "mean_difference": -0.036, "mean_absolute_difference_as_percent_of_the_mean_size": 16.6, "mean_absolute_difference_in_changes_between_members_as_percent_of_their_mean_size": 40.1}}}, {"quantity": "the film's energy over the compound's usual crystal, against free NH3 at 0 K, in meV per cation", "methods_and_checks": ["Single points, in VASP unless another code is named, on r²SCAN+rVV10 structures that the learned potential PET-MAD searched, at 0 K with static nuclei. One-shot HSE06 is HSE06's energy and levels on r²SCAN+rVV10's orbitals, without self-consistency. r²SCAN+rVV10's adsorption energies of water, with no vibrations, against 10 heats measured on oxides' powders: 39% off on average (our mark is 25%), and 10 are too large in size; the changes between them are 59% off (mark 50%), and 26 of 33 go the right way. This missed our marks. r²SCAN+rVV10's adsorption energies of water and ammonia, with no vibrations, against 6 from thermal desorption off single faces of TiO2 and MgO: 24% off on average (our mark is 25%), and 5 are too large in size; the changes between them are 40% off (mark 50%), and 6 of 6 go the right way. This met our marks. r²SCAN+rVV10's surface energies with water, against 7 measured on powders: 62% off on average (our mark is 25%), and 0 are too large in size; the changes between them are 92% off (mark 50%), and 13 of 17 go the right way. This missed our marks. A search with twice the effort, from another seed, found a lower form, by over 0.02 J/m², in 3 of 34 films with an ending or moved ions that keep their phase. The largest gain was 0.09 J/m², or 8% of their mean surface energy. The records give the forms so found, but a film with no such start may have missed as much."], "members": [{"member": "n = 1", "note": "The bare film that its change counts from is only metastable, 0.40 J/m² over one that has left the phase, in r²SCAN+rVV10.", "r²SCAN+rVV10": 363.8, "r²SCAN": 342.7, "PBEsol": 299.6, "LDA": 286.4, "one-shot HSE06": 344.7, "HSE06": 343.6}, {"member": "n = 2", "note": "The first empty level of the film lies so near the vacuum's that it may be a state of the vacuum. The bare film that its change counts from is only metastable, 0.40 J/m² over one that has left the phase, in r²SCAN+rVV10.", "r²SCAN+rVV10": 173.9, "r²SCAN": 189.1, "PBEsol": 144.4, "LDA": 51.5, "one-shot HSE06": 231.3, "HSE06": 229.7}], "agreement": {"margin": 3.0, "all methods": {"on_each_member's_sign": {"agree": 2, "disagree": 0}, "on_each_pair's_order": {"agree": 1, "disagree": 0}}, "r²SCAN against r²SCAN+rVV10": {"on_each_member's_sign": {"agree": 2, "disagree": 0}, "on_each_pair's_order": {"agree": 1, "disagree": 0}, "mean_difference": -2.95, "mean_absolute_difference_as_percent_of_the_mean_size": 6.8, "mean_absolute_difference_in_changes_between_members_as_percent_of_their_mean_size": 19.1}, "PBEsol against r²SCAN+rVV10": {"on_each_member's_sign": {"agree": 2, "disagree": 0}, "on_each_pair's_order": {"agree": 1, "disagree": 0}, "mean_difference": -46.8, "mean_absolute_difference_as_percent_of_the_mean_size": 17.4, "mean_absolute_difference_in_changes_between_members_as_percent_of_their_mean_size": 18.3}, "LDA against r²SCAN+rVV10": {"on_each_member's_sign": {"agree": 2, "disagree": 0}, "on_each_pair's_order": {"agree": 1, "disagree": 0}, "mean_difference": -99.9, "mean_absolute_difference_as_percent_of_the_mean_size": 37.2, "mean_absolute_difference_in_changes_between_members_as_percent_of_their_mean_size": 23.7}, "one-shot HSE06 against r²SCAN+rVV10": {"on_each_member's_sign": {"agree": 2, "disagree": 0}, "on_each_pair's_order": {"agree": 1, "disagree": 0}, "mean_difference": 19.1, "mean_absolute_difference_as_percent_of_the_mean_size": 14.2, "mean_absolute_difference_in_changes_between_members_as_percent_of_their_mean_size": 40.3}, "HSE06 against r²SCAN+rVV10": {"on_each_member's_sign": {"agree": 2, "disagree": 0}, "on_each_pair's_order": {"agree": 1, "disagree": 0}, "mean_difference": 17.8, "mean_absolute_difference_as_percent_of_the_mean_size": 14.1, "mean_absolute_difference_in_changes_between_members_as_percent_of_their_mean_size": 40.0}}}, {"quantity": "the film's gap, in eV", "methods_and_checks": ["Single points, in VASP unless another code is named, on r²SCAN+rVV10 structures that the learned potential PET-MAD searched, at 0 K with static nuclei. One-shot HSE06 is HSE06's energy and levels on r²SCAN+rVV10's orbitals, without self-consistency. The crystals' ionisation energies in HSE06, one-shot or self-consistent, against 9 from photoemission on oxides and GaN: 7% off on average (our mark is 10%), and 3 are too large in size; the changes between them are 71% off (mark 50%), and 24 of 27 go the right way. This missed our marks. A search with twice the effort, from another seed, found a lower form, by over 0.02 J/m², in 3 of 34 films with an ending or moved ions that keep their phase. The largest gain was 0.09 J/m², or 8% of their mean surface energy. The records give the forms so found, but a film with no such start may have missed as much. With hydrogen on the faces, the levels depend on which of several nearly tied arrangements is lowest. In 33 of our first 94 watered films with several forms, those within 0.1 eV of each other differed by over 0.5 eV in the vacuum's step, and by up to 1.9 eV, or 30% of an ionisation energy. One-shot gaps are wider than self-consistent ones by 10% in TiO2, 32% in CeO2, and within 5% of them in our other compounds that had both."], "members": [{"member": "n = 1", "note": "The bare film that its change counts from is only metastable, 0.40 J/m² over one that has left the phase, in r²SCAN+rVV10.", "r²SCAN+rVV10": 4.36, "one-shot HSE06": 5.56, "HSE06": 5.38}, {"member": "n = 2", "note": "The first empty level of the film lies so near the vacuum's that it may be a state of the vacuum. The bare film that its change counts from is only metastable, 0.40 J/m² over one that has left the phase, in r²SCAN+rVV10.", "r²SCAN+rVV10": 4.13, "one-shot HSE06": 4.77, "HSE06": 4.67}], "agreement": {"margin": 0.05, "all methods": {"on_each_member's_sign": {"agree": 2, "disagree": 0}, "on_each_pair's_order": {"agree": 1, "disagree": 0}}, "one-shot HSE06 against r²SCAN+rVV10": {"on_each_member's_sign": {"agree": 2, "disagree": 0}, "on_each_pair's_order": {"agree": 1, "disagree": 0}, "mean_difference": 0.92, "mean_absolute_difference_as_percent_of_the_mean_size": 21.7, "mean_absolute_difference_in_changes_between_members_as_percent_of_their_mean_size": 243.5}, "HSE06 against r²SCAN+rVV10": {"on_each_member's_sign": {"agree": 2, "disagree": 0}, "on_each_pair's_order": {"agree": 1, "disagree": 0}, "mean_difference": 0.78, "mean_absolute_difference_as_percent_of_the_mean_size": 18.4, "mean_absolute_difference_in_changes_between_members_as_percent_of_their_mean_size": 208.7}}}, {"quantity": "the crystal's ionisation energy through the film's faces, as their mean, in eV", "methods_and_checks": ["Single points, in VASP unless another code is named, on r²SCAN+rVV10 structures that the learned potential PET-MAD searched, at 0 K with static nuclei. One-shot HSE06 is HSE06's energy and levels on r²SCAN+rVV10's orbitals, without self-consistency. The crystals' ionisation energies in HSE06, one-shot or self-consistent, against 9 from photoemission on oxides and GaN: 7% off on average (our mark is 10%), and 3 are too large in size; the changes between them are 71% off (mark 50%), and 24 of 27 go the right way. This missed our marks. A search with twice the effort, from another seed, found a lower form, by over 0.02 J/m², in 3 of 34 films with an ending or moved ions that keep their phase. The largest gain was 0.09 J/m², or 8% of their mean surface energy. The records give the forms so found, but a film with no such start may have missed as much. With hydrogen on the faces, the levels depend on which of several nearly tied arrangements is lowest. In 33 of our first 94 watered films with several forms, those within 0.1 eV of each other differed by over 0.5 eV in the vacuum's step, and by up to 1.9 eV, or 30% of an ionisation energy. One-shot gaps are wider than self-consistent ones by 10% in TiO2, 32% in CeO2, and within 5% of them in our other compounds that had both."], "members": [{"member": "n = 1", "note": "The bare film that its change counts from is only metastable, 0.40 J/m² over one that has left the phase, in r²SCAN+rVV10.", "r²SCAN+rVV10": 5.66, "one-shot HSE06": 6.41, "HSE06": 6.38}, {"member": "n = 2", "note": "The first empty level of the film lies so near the vacuum's that it may be a state of the vacuum. The bare film that its change counts from is only metastable, 0.40 J/m² over one that has left the phase, in r²SCAN+rVV10.", "r²SCAN+rVV10": 4.52, "one-shot HSE06": 5.27, "HSE06": 5.19}], "agreement": {"margin": 0.05, "all methods": {"on_each_member's_sign": {"agree": 2, "disagree": 0}, "on_each_pair's_order": {"agree": 1, "disagree": 0}}, "one-shot HSE06 against r²SCAN+rVV10": {"on_each_member's_sign": {"agree": 2, "disagree": 0}, "on_each_pair's_order": {"agree": 1, "disagree": 0}, "mean_difference": 0.75, "mean_absolute_difference_as_percent_of_the_mean_size": 14.7, "mean_absolute_difference_in_changes_between_members_as_percent_of_their_mean_size": 0.0}, "HSE06 against r²SCAN+rVV10": {"on_each_member's_sign": {"agree": 2, "disagree": 0}, "on_each_pair's_order": {"agree": 1, "disagree": 0}, "mean_difference": 0.695, "mean_absolute_difference_as_percent_of_the_mean_size": 13.7, "mean_absolute_difference_in_changes_between_members_as_percent_of_their_mean_size": 4.4}}}, {"quantity": "the energy of the change from the bare film, against free NH3 at 0 K, in eV for each (NH3 taken up)", "methods_and_checks": ["Single points, in VASP unless another code is named, on r²SCAN+rVV10 structures that the learned potential PET-MAD searched, at 0 K with static nuclei. One-shot HSE06 is HSE06's energy and levels on r²SCAN+rVV10's orbitals, without self-consistency. r²SCAN+rVV10's adsorption energies of water, with no vibrations, against 10 heats measured on oxides' powders: 39% off on average (our mark is 25%), and 10 are too large in size; the changes between them are 59% off (mark 50%), and 26 of 33 go the right way. This missed our marks. r²SCAN+rVV10's adsorption energies of water and ammonia, with no vibrations, against 6 from thermal desorption off single faces of TiO2 and MgO: 24% off on average (our mark is 25%), and 5 are too large in size; the changes between them are 40% off (mark 50%), and 6 of 6 go the right way. This met our marks. r²SCAN+rVV10's surface energies with water, against 7 measured on powders: 62% off on average (our mark is 25%), and 0 are too large in size; the changes between them are 92% off (mark 50%), and 13 of 17 go the right way. This missed our marks. A search with twice the effort, from another seed, found a lower form, by over 0.02 J/m², in 3 of 34 films with an ending or moved ions that keep their phase. The largest gain was 0.09 J/m², or 8% of their mean surface energy. The records give the forms so found, but a film with no such start may have missed as much."], "members": [{"member": "n = 1", "note": "The bare film that its change counts from is only metastable, 0.40 J/m² over one that has left the phase, in r²SCAN+rVV10.", "r²SCAN+rVV10": -1.699, "r²SCAN": -1.523, "PBEsol": -1.526, "LDA": -1.898, "one-shot HSE06": -1.367, "HSE06": -1.369}, {"member": "n = 2", "note": "The first empty level of the film lies so near the vacuum's that it may be a state of the vacuum. The bare film that its change counts from is only metastable, 0.40 J/m² over one that has left the phase, in r²SCAN+rVV10.", "r²SCAN+rVV10": -1.419, "r²SCAN": -1.222, "PBEsol": -1.229, "LDA": -1.654, "one-shot HSE06": -1.024, "HSE06": -1.026}], "agreement": {"margin": 0.03, "all methods": {"on_each_member's_sign": {"agree": 2, "disagree": 0}, "on_each_pair's_order": {"agree": 1, "disagree": 0}}, "r²SCAN against r²SCAN+rVV10": {"on_each_member's_sign": {"agree": 2, "disagree": 0}, "on_each_pair's_order": {"agree": 1, "disagree": 0}, "mean_difference": 0.187, "mean_absolute_difference_as_percent_of_the_mean_size": 12.0, "mean_absolute_difference_in_changes_between_members_as_percent_of_their_mean_size": 7.5}, "PBEsol against r²SCAN+rVV10": {"on_each_member's_sign": {"agree": 2, "disagree": 0}, "on_each_pair's_order": {"agree": 1, "disagree": 0}, "mean_difference": 0.181, "mean_absolute_difference_as_percent_of_the_mean_size": 11.6, "mean_absolute_difference_in_changes_between_members_as_percent_of_their_mean_size": 6.1}, "LDA against r²SCAN+rVV10": {"on_each_member's_sign": {"agree": 2, "disagree": 0}, "on_each_pair's_order": {"agree": 1, "disagree": 0}, "mean_difference": -0.217, "mean_absolute_difference_as_percent_of_the_mean_size": 13.9, "mean_absolute_difference_in_changes_between_members_as_percent_of_their_mean_size": 12.9}, "one-shot HSE06 against r²SCAN+rVV10": {"on_each_member's_sign": {"agree": 2, "disagree": 0}, "on_each_pair's_order": {"agree": 1, "disagree": 0}, "mean_difference": 0.364, "mean_absolute_difference_as_percent_of_the_mean_size": 23.3, "mean_absolute_difference_in_changes_between_members_as_percent_of_their_mean_size": 22.5}, "HSE06 against r²SCAN+rVV10": {"on_each_member's_sign": {"agree": 2, "disagree": 0}, "on_each_pair's_order": {"agree": 1, "disagree": 0}, "mean_difference": 0.362, "mean_absolute_difference_as_percent_of_the_mean_size": 23.2, "mean_absolute_difference_in_changes_between_members_as_percent_of_their_mean_size": 22.5}}}, {"quantity": "the mean surface stress, in N/m", "methods_and_checks": ["Single points, in VASP unless another code is named, on r²SCAN+rVV10 structures that the learned potential PET-MAD searched, at 0 K with static nuclei. One-shot HSE06 is HSE06's energy and levels on r²SCAN+rVV10's orbitals, without self-consistency. It hasn't been checked against measurements. A search with twice the effort, from another seed, found a lower form, by over 0.02 J/m², in 3 of 34 films with an ending or moved ions that keep their phase. The largest gain was 0.09 J/m², or 8% of their mean surface energy. The records give the forms so found, but a film with no such start may have missed as much."], "members": [{"member": "n = 1", "note": "The bare film that its change counts from is only metastable, 0.40 J/m² over one that has left the phase, in r²SCAN+rVV10.", "r²SCAN+rVV10": -0.59}, {"member": "n = 2", "note": "The first empty level of the film lies so near the vacuum's that it may be a state of the vacuum. The bare film that its change counts from is only metastable, 0.40 J/m² over one that has left the phase, in r²SCAN+rVV10.", "r²SCAN+rVV10": -0.94}]}, {"quantity": "the polar shift in the film's middle, as a percentage of the crystal's", "methods_and_checks": ["Single points, in VASP unless another code is named, on r²SCAN+rVV10 structures that the learned potential PET-MAD searched, at 0 K with static nuclei. One-shot HSE06 is HSE06's energy and levels on r²SCAN+rVV10's orbitals, without self-consistency. It hasn't been checked against measurements. A search with twice the effort, from another seed, found a lower form, by over 0.02 J/m², in 3 of 34 films with an ending or moved ions that keep their phase. The largest gain was 0.09 J/m², or 8% of their mean surface energy. The records give the forms so found, but a film with no such start may have missed as much. With hydrogen on the faces, the levels depend on which of several nearly tied arrangements is lowest. In 33 of our first 94 watered films with several forms, those within 0.1 eV of each other differed by over 0.5 eV in the vacuum's step, and by up to 1.9 eV, or 30% of an ionisation energy."], "members": [{"member": "n = 1", "note": "The bare film that its change counts from is only metastable, 0.40 J/m² over one that has left the phase, in r²SCAN+rVV10.", "r²SCAN+rVV10": 104.0}, {"member": "n = 2", "note": "The first empty level of the film lies so near the vacuum's that it may be a state of the vacuum. The bare film that its change counts from is only metastable, 0.40 J/m² over one that has left the phase, in r²SCAN+rVV10.", "r²SCAN+rVV10": 104.0}]}]}